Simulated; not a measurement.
{"material": "amorphous Er₀.₆La₀.₄O₁.₅ on GaN", "family": "amorphous insulators on GaN and silicon carbide", "design": {"channel": "GaN", "host": "Er", "guest": "La", "share": 0.4, "nitrogen": 0}, "what": "one cell of amorphous Er₀.₆La₀.₄O₁.₅", "formula": "Er23La15O57", "method": "Quenched from the melt with the learned potential PET-MAD, which also gave the vibrations, and relaxed with its cell in r²SCAN (our DFT code). The gap with vibrations is from one snapshot, so its difference from the gap at rest is noisy. A gap is at Γ. It passes over one filled level for every 20 anions, and up to as many empty ones that are spread over fewer than ten atoms. The optical permittivity is from r²SCAN in VASP.", "check_against_measurements": {"summary": "Barriers for holes were compared with 18 photoemission values from three groups, mostly of simple oxides on GaN. A change of insulator within one group's values was 0.63 eV off, against 1.03 eV for predicting no change, but among the metal oxides alone it was hardly better than predicting no change. Barriers for electrons failed the same check (1.6 eV off, no better than no change), and oxynitrides, the interface's own dipole and the other properties are unchecked.", "properties": {"barrier for holes": {"bar": "missed, with an error in a change of 0.63 eV, where 0.5 was allowed and predicting no change gives 1.03", "least_change_taken_as_resolved": "0.65 eV"}}, "failed": {"barrier for electrons": "an error in a change of 1.63 eV, against a bar of 0.50 and 1.60 for predicting no change"}}, "known_limit": "Against 12 measured cases on GaN and SiC, ten of this method's conduction edges were within about 0.8 eV, as often high as low. MgO's was about 3 eV too low, and that of an oxide of Al and Ti 1.5 eV too high. So a change in the barrier for electrons between insulators was no better than predicting none. Where our DFT code holds a lanthanide's 4f shell in the core, it uses pslibrary's PAW files with an added f projector. That projector was set by agreement with VASP, so a repeat in VASP isn't wholly independent.", "caveats": ["The learned potential treated Er as Y. DFT has Er with its 4f shell in the core, so the edges leave out any 4f levels.", "By our own rule, a cell is partly crystallised if its cations' strongest Bragg peak is over half a perfect crystal's. Glassy ones have 0.15 to 0.4 of it, and some lie between.", "The hybrid's gaps of these glasses can miss those of real films by about 2 eV either way. Silica's is 9.9 eV against a measured 8.9 (Afanas'ev and Stesmans, 2000), and MgO's barriers on GaN are 2.3 eV for holes and 0.1 for electrons, against a measured 1.2 and 2.8 (Supardan and colleagues, 2019)."], "quench_ps": 13.8, "partly_crystallised": false, "density_g_cm3": 7.604, "optical_permittivity_zz": 3.974, "gap_ev": {"r2scan": 3.525, "hse06": 4.514, "dielectric_dependent_pbe0": 5.266, "dielectric_dependent_pbe0_with_vibrations": 5.054}, "cations": {"Er": {"anions_around": 5.87, "median_bond_angstrom": 2.233}, "La": {"anions_around": 6.8, "median_bond_angstrom": 2.493}}, "largest_force_left_ev_angstrom": 0.029, "structure_from_learned_potential": {"lattice_angstrom": [[11.543, 0.0, 0.0], [0.0, 11.543, 0.0], [0.0, 0.0, 11.543]], "sites_fractional": [["La", 0.3933, 0.3175, 0.009], ["Er", 0.0391, 0.5103, 0.48], ["O", 0.0056, 0.3343, 0.1875], ["Er", 0.5613, 0.7222, 0.5174], ["O", 0.201, 0.4246, 0.3968], ["O", 0.888, 0.8162, 0.7798], ["O", 0.9485, 0.0648, 0.5437], ["Er", 0.972, 0.2184, 0.0176], ["O", 0.7476, 0.2969, 0.2682], ["La", 0.9204, 0.9526, 0.1704], ["O", 0.5368, 0.197, 0.8872], ["O", 0.4947, 0.7106, 0.0548], ["Er", 0.4448, 0.0266, 0.9618], ["O", 0.3336, 0.9389, 0.0895], ["O", 0.7463, 0.6187, 0.1935], ["O", 0.7293, 0.5226, 0.7658], ["O", 0.2459, 0.3763, 0.6429], ["O", 0.4471, 0.8757, 0.5573], ["O", 0.0786, 0.8169, 0.1058], ["La", 0.5373, 0.5244, 0.7994], ["Er", 0.1277, 0.7537, 0.2703], ["O", 0.169, 0.615, 0.6285], ["Er", 0.0893, 0.9667, 0.4666], ["O", 0.698, 0.5921, 0.5182], ["Er", 0.1839, 0.2522, 0.5036], ["O", 0.7712, 0.2298, 0.5661], ["La", 0.1734, 0.4571, 0.193], ["O", 0.268, 0.2453, 0.1686], ["O", 0.2275, 0.9043, 0.3411], ["La", 0.8258, 0.6945, 0.3821], ["Er", 0.6573, 0.1018, 0.2467], ["La", 0.3154, 0.7713, 0.6742], ["La", 0.2883, 0.7435, 0.0142], ["Er", 0.8658, 0.4395, 0.8581], ["O", 0.3723, 0.2406, 0.4763], ["O", 0.6203, 0.9341, 0.9179], ["O", 0.0125, 0.328, 0.5401], ["Er", 0.563, 0.9214, 0.7327], ["O", 0.8669, 0.4615, 0.3969], ["O", 0.835, 0.3802, 0.0288], ["O", 0.6114, 0.0845, 0.428], ["Er", 0.8225, 0.976, 0.8726], ["Er", 0.6591, 0.8032, 0.0531], ["La", 0.5344, 0.557, 0.1921], ["O", 0.9783, 0.8493, 0.356], ["O", 0.0299, 0.3352, 0.8551], ["O", 0.4943, 0.0956, 0.6666], ["Er", 0.769, 0.0152, 0.5127], ["O", 0.3781, 0.4387, 0.1692], ["O", 0.4311, 0.6169, 0.6201], ["O", 0.9327, 0.6604, 0.5524], ["O", 0.0524, 0.084, 0.1217], ["O", 0.1543, 0.8857, 0.6268], ["La", 0.3621, 0.2389, 0.7308], ["Er", 0.646, 0.2099, 0.7133], ["La", 0.1614, 0.4845, 0.8022], ["O", 0.8097, 0.1115, 0.0461], ["O", 0.2934, 0.6922, 0.2048], ["O", 0.1461, 0.7992, 0.8493], ["O", 0.7285, 0.026, 0.7103], ["O", 0.9959, 0.0687, 0.8537], ["Er", 0.1733, 0.0061, 0.8048], ["La", 0.9267, 0.2296, 0.3631], ["Er", 0.0388, 0.7447, 0.6838], ["Er", 0.2213, 0.0678, 0.2087], ["La", 0.688, 0.3952, 0.4744], ["O", 0.9746, 0.5937, 0.8118], ["O", 0.1878, 0.1292, 0.6558], ["O", 0.0361, 0.5886, 0.2987], ["O", 0.7888, 0.2605, 0.8284], ["O", 0.1451, 0.5853, 0.0028], ["O", 0.8283, 0.0584, 0.3227], ["O", 0.5164, 0.4202, 0.3683], ["O", 0.6023, 0.7368, 0.7251], ["Er", 0.419, 0.2702, 0.284], ["Er", 0.8499, 0.4518, 0.2043], ["Er", 0.7781, 0.6824, 0.6809], ["La", 0.3716, 0.4655, 0.5109], ["O", 0.2948, 0.1302, 0.8964], ["O", 0.4061, 0.0716, 0.2971], ["O", 0.1199, 0.1298, 0.371], ["O", 0.7276, 0.8278, 0.5181], ["O", 0.5221, 0.7006, 0.3378], ["O", 0.5378, 0.2085, 0.1342], ["Er", 0.0011, 0.729, 0.9548], ["Er", 0.4401, 0.0596, 0.4869], ["O", 0.3521, 0.433, 0.8526], ["Er", 0.6784, 0.2661, 0.0057], ["O", 0.3812, 0.9044, 0.8228], ["La", 0.4246, 0.8569, 0.2599], ["La", 0.9507, 0.2009, 0.6912], ["O", 0.5714, 0.43, 0.9918], ["O", 0.5345, 0.3669, 0.6603], ["O", 0.8451, 0.8384, 0.0147], ["O", 0.6199, 0.923, 0.1852]]}, "structure_after_r2scan": {"lattice_angstrom": [[11.748, -0.057, 0.178], [-0.057, 11.22, 0.042], [0.178, 0.042, 11.339]], "sites_fractional": [["La", 0.4015, 0.3115, 0.0086], ["Er", 0.032, 0.5125, 0.4732], ["O", 0.0065, 0.3412, 0.1769], ["Er", 0.562, 0.718, 0.5203], ["O", 0.1892, 0.4296, 0.39], ["O", 0.8844, 0.8172, 0.7732], ["O", 0.9444, 0.0595, 0.541], ["Er", 0.9646, 0.224, 0.0168], ["O", 0.7519, 0.3054, 0.2519], ["La", 0.9204, 0.9559, 0.1665], ["O", 0.5444, 0.1921, 0.9007], ["O", 0.4955, 0.7216, 0.0857], ["Er", 0.4428, 0.0177, 0.953], ["O", 0.3334, 0.9383, 0.0893], ["O", 0.7436, 0.6277, 0.1973], ["O", 0.736, 0.5262, 0.7666], ["O", 0.2569, 0.3881, 0.6325], ["O", 0.4551, 0.876, 0.5542], ["O", 0.082, 0.8238, 0.0998], ["La", 0.5409, 0.5245, 0.7912], ["Er", 0.1184, 0.7534, 0.264], ["O", 0.1646, 0.623, 0.6134], ["Er", 0.0859, 0.9675, 0.4637], ["O", 0.6977, 0.5904, 0.5119], ["Er", 0.185, 0.2589, 0.5068], ["O", 0.7727, 0.2265, 0.5746], ["La", 0.1771, 0.4615, 0.1817], ["O", 0.2779, 0.2333, 0.1643], ["O", 0.2187, 0.8958, 0.3382], ["La", 0.8253, 0.7049, 0.379], ["Er", 0.6697, 0.1065, 0.2429], ["La", 0.3098, 0.7788, 0.6665], ["La", 0.2897, 0.7431, 0.0087], ["Er", 0.8686, 0.4426, 0.8536], ["O", 0.3691, 0.2339, 0.4837], ["O", 0.6239, 0.9251, 0.9226], ["O", 0.0181, 0.334, 0.5481], ["Er", 0.5695, 0.9119, 0.7364], ["O", 0.8721, 0.4455, 0.3979], ["O", 0.8362, 0.3955, 0.0279], ["O", 0.6165, 0.1097, 0.4259], ["Er", 0.8183, 0.969, 0.8735], ["Er", 0.6635, 0.8006, 0.0686], ["La", 0.5414, 0.5426, 0.1939], ["O", 0.9772, 0.8544, 0.3517], ["O", 0.0265, 0.3354, 0.8539], ["O", 0.4998, 0.0889, 0.6761], ["Er", 0.7674, 0.0262, 0.5124], ["O", 0.3783, 0.4341, 0.1768], ["O", 0.4276, 0.6165, 0.6243], ["O", 0.9319, 0.6644, 0.5488], ["O", 0.0512, 0.0957, 0.1273], ["O", 0.1499, 0.896, 0.6268], ["La", 0.3672, 0.2455, 0.7197], ["Er", 0.6489, 0.2041, 0.728], ["La", 0.1625, 0.4828, 0.7931], ["O", 0.8056, 0.1157, 0.0588], ["O", 0.2741, 0.6787, 0.1999], ["O", 0.1442, 0.8045, 0.8445], ["O", 0.7287, 0.0211, 0.7136], ["O", 0.9886, 0.066, 0.8638], ["Er", 0.1592, 0.0142, 0.8057], ["La", 0.9392, 0.2329, 0.3552], ["Er", 0.036, 0.7471, 0.6804], ["Er", 0.2187, 0.0606, 0.2069], ["La", 0.6848, 0.3821, 0.4704], ["O", 0.9817, 0.5962, 0.8087], ["O", 0.17, 0.1434, 0.6643], ["O", 0.0185, 0.5897, 0.2867], ["O", 0.7885, 0.2599, 0.8385], ["O", 0.1433, 0.5881, 0.9967], ["O", 0.8303, 0.0642, 0.3251], ["O", 0.5162, 0.4077, 0.368], ["O", 0.6064, 0.7285, 0.7184], ["Er", 0.4181, 0.258, 0.286], ["Er", 0.8591, 0.4629, 0.2038], ["Er", 0.7796, 0.6844, 0.6737], ["La", 0.363, 0.4925, 0.48], ["O", 0.2994, 0.1173, 0.8848], ["O", 0.4001, 0.0588, 0.3071], ["O", 0.1264, 0.1326, 0.373], ["O", 0.7218, 0.8341, 0.5139], ["O", 0.4761, 0.6691, 0.3637], ["O", 0.5445, 0.2139, 0.147], ["Er", 0.0068, 0.7284, 0.9538], ["Er", 0.4546, 0.062, 0.4894], ["O", 0.3505, 0.4336, 0.8547], ["Er", 0.6827, 0.2762, 0.0165], ["O", 0.3974, 0.8763, 0.8313], ["La", 0.4174, 0.8437, 0.2634], ["La", 0.9477, 0.1987, 0.6913], ["O", 0.5733, 0.436, 0.9955], ["O", 0.5487, 0.3575, 0.6675], ["O", 0.8468, 0.8321, 0.0151], ["O", 0.6327, 0.9164, 0.2058]]}, "run_times": ["r²SCAN and HSE06 on the channel's crystal in our DFT code (4 atoms): 11 s on 16 vCPUs (Intel Xeon).", "melt, quench and vibrations of the glass with PET-MAD, 6 runs (95 atoms): 1,516 to 1,742 s each on 4 vCPUs (AMD EPYC).", "r²SCAN relaxation of the glass in our DFT code, 6 runs (95 atoms): 236 to 958 s each on 16 vCPUs (Intel Xeon).", "levels of the glass in our DFT code, once with HSE06 and twice with dielectric-dependent PBE0, 6 runs (95 atoms): 348 to 632 s each on 16 vCPUs (Intel Xeon).", "melt and quench of the insulator on the channel with PET-MAD, 10 runs (277 atoms): 1,313 to 5,399 s each on 16 vCPUs (AMD EPYC).", "r²SCAN relaxation of the stack in our DFT code, 10 runs (367 atoms): 609 to 1,323 s each on 16 vCPUs (Intel Xeon)."]}